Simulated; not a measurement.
{"step": "SiH2Cl2* → SiHCl2* + H*", "covered_by": "Cl*, 6 in the cell, or 5.7 a nm²", "face": "δ-Ni₂Si(100)", "about": "Part of a network of reactions for the thermal atomic layer deposition of Ni2Si on itself. The slab was cut from the crystal at rev-vdW-DF2's lattice (a = 5.016, b = 3.715, c = 7.040 Å), and is 6.9 Å thick, with its lowest 44% of atoms held and Ni outermost. In rev-vdW-DF2 it had the lowest surface energy, by only 1 to 3%, of 57 endings of 9 low-index faces that aren't polar, each in its smallest cell, at chemical potentials midway between those of the film's equilibria with its two neighbouring solids. In rev-vdW-DF2's tests of this slab with Cl, CO and an adatom, a finer k-mesh than the energies' moved an energy of adsorption by up to 0.007 eV (0.5%), a wider cell (where the site was the same) by 0.009 eV (0.7%), and more held layers by 0.07 eV (5.0%), where the percentages are of those energies' mean size. The film is taken to be this form of the crystal, though it may grow in another, or be amorphous.", "method": "Plane-wave PAW DFT in our DFT code. rev-vdW-DF2 made the structures and vibrations, from starts that learned potentials proposed, and r²SCAN+rVV10, optB88-vdW and RPBE are single points on those structures. optB88-vdW is close kin to rev-vdW-DF2, so their agreement shows little. RPBE has no dispersion, so it binds large fragments too weakly, to the slab and to each other. A star marks what is adsorbed. Energies are electronic, with no zero-point energy unless they say so. PET-MAD ran with D3 dispersion. The slab is Ni48Si24, with its lowest 32 atoms held, in a cell of 1.05 nm² by 22.5 Å, with a dipole correction. Its k-mesh is 2×2 shifted for structures and 3×3 for energies, which are extrapolated from a Gaussian smearing of 0.2 eV. Each energy had a search for lower electronic states. rev-vdW-DF2's also tested for a magnet, and the other methods have spin only where it found one. In a bond or a structure the slab's atoms are marked (s) and the layer's (l), and z is from the slab's highest atom under the layer alone. Atoms count as bonded within 1.22 times the sum of their covalent radii plus 0.1 Å, and hollows of different stacking aren't told apart. Wavenumbers are with the slab held still, so by the reduced mass the stretch of a bond to one of its atoms is too low, by up to about half where that atom is much the lighter. The layer is held still too, so the stretch of a heavy atom's bond to one of its light atoms can be several times too low. The layer's copies are spectators, and whatever the equation names is added to them. Every structure has that same count, which stay whole on the slab but are arranged anew, and its energy is taken against the layer alone, as its own search arranged it, which needn't be the lowest way. What is added can squeeze the spectators into the rest of a small cell, which can cost more than on a wide face at this coverage. Only a metal atom that is added, bare or in a complex, may bond to spectators, and not if one of its ligands is their like. Any other bond to one counts as another species, and so as another step. Whether such a layer would form, or last at a process's temperature, isn't tested here. Each reactant and product is at its lowest found, in a cell of its own with the whole layer. But SiH2Cl2* was sought by landing the free molecule, so a lower form may lie behind a barrier. A path may pass through such a form, and the values still count from the given one.", "the_layer_alone_in_rev-vdW-DF2": {"copies_by_their_bonds": {"Cl to 2 Ni": 4, "Cl to 1 Ni and 1 Si": 2}}, "search": "The learned potential PET-MAD began 18 scans and 40 guesses with the bonds half made, tried tops in 64 further arrangements of the spectators, and refined the lowest. DFT tried 2 of its lowest paths, and a lower one may exist. Moves between sites, of the spectators too, are taken to be faster than the step.", "known_errors": ["Against 15 barriers of small molecules on Ru, Rh, Ir and NiAl, derived from measurements (three are those of functionals that match molecular beams, one of them RPBE), the mean absolute error was 0.41 eV (46% of the mean size) in rev-vdW-DF2, 0.50 (55%) in r²SCAN+rVV10, 0.35 (39%) in optB88-vdW and 0.16 (18%) in RPBE. On average rev-vdW-DF2 put the 7 from the gas 0.56 eV (77%) too low, the 5 splittings on the surface 0.29 eV (31%) too low and the 3 recombinations 0.28 eV (22%) too high. In rev-vdW-DF2, 29 differences between them of over 0.2 eV (0.87 on average) were 58% off, and 86% had the right sign. So rev-vdW-DF2 missed our pass mark (0.2 eV and 25%, with differences under 50% off and 85% right in sign). RPBE met it. Trends between faces are barely tested. No measured case had a halogen, a precursor or a large ligand, or was on Mo or a silicide.", "That check is of clean faces. Among spectators only two values were checked, water's binding among O on Ru and CO's barrier to burning among O on Rh (with 0.44 of a layer, against the measured 0.5), and the mean absolute error was 0.18 eV (20% of the mean size) in rev-vdW-DF2, 0.33 (37%) in r²SCAN+rVV10, 0.18 (21%) in optB88-vdW and 0.27 (30%) in RPBE. These are too few for a pass.", "A lower arrangement may exist. A fragment that is no step's reactant has seldom had such a start.", "Of 161 random states and tops on covered faces, a search twice as long from another seed found one lower by over 0.1 eV for 29 (18%), by 1.12 eV at most, and only a higher one for 25. It found one for 1 of the 2 that had none.", "In 14 random cases with no spin in the narrower cells, VASP's r²SCAN+rVV10 gave the saddles' heights over their two ends within 0.008 eV of this program's on average (1.0% of their mean size), and 0.04 eV at worst."], "outcome": "The top is a saddle that was converged on DFT's forces, with a negative curvature along its mode. DFT relaxations from its two sides gave the structures before and after it. Those could stop at 0.05 eV/Å, so either may be a shelf and no true minimum.", "top_above_the_reactants_eV": {"covered": {"rev-vdW-DF2": 0.34, "r²SCAN+rVV10": 0.38, "optB88-vdW": 0.34, "RPBE": 0.35, "range": "0.04 eV, 11% of their mean size (0.04 eV without RPBE)"}, "clean": {"rev-vdW-DF2": 0.05, "r²SCAN+rVV10": 0.08, "optB88-vdW": 0.08, "RPBE": 0.08}}, "top_above_the_free_molecule_eV": {"covered": {"rev-vdW-DF2": -0.94, "r²SCAN+rVV10": -1.23, "optB88-vdW": -0.87, "RPBE": 0.27, "range": "1.50 eV, 181% of their mean size (0.36 eV without RPBE)", "signs": "differ, but only by RPBE's"}, "clean": {"rev-vdW-DF2": -1.79, "r²SCAN+rVV10": -2.08, "optB88-vdW": -1.64, "RPBE": -0.94}}, "top_above_the_products_eV": {"covered": {"rev-vdW-DF2": 0.53, "r²SCAN+rVV10": 0.63, "optB88-vdW": 0.5, "RPBE": 0.44, "range": "0.19 eV, 36% of their mean size (0.13 eV without RPBE)"}, "clean": {"rev-vdW-DF2": 0.26, "r²SCAN+rVV10": 0.36, "optB88-vdW": 0.16, "RPBE": 0.15}}, "reaction_energy_eV": {"covered": {"rev-vdW-DF2": -0.19, "r²SCAN+rVV10": -0.25, "optB88-vdW": -0.16, "RPBE": -0.09, "range": "0.16 eV, 93% of their mean size (0.09 eV without RPBE)", "signs": "agree"}, "clean": {"rev-vdW-DF2": -0.21, "r²SCAN+rVV10": -0.29, "optB88-vdW": -0.08, "RPBE": -0.07}}, "rise_of_the_top_from_the_clean_face_eV": {"rev-vdW-DF2": 0.85, "r²SCAN+rVV10": 0.85, "optB88-vdW": 0.78, "RPBE": 1.21, "range": "0.43 eV, 47% of their mean size (0.07 eV without RPBE)", "signs": "agree"}, "entrance": "PET-MAD pressed the molecule through the layer onto the slab and lifted it off in several ways, and DFT relaxed only the highest point of the lowest one or two, with the height of its centre held and springs that keep its bonds from stretching far, which can raise it. A point whose layer then moved by over 0.8 Å is passed over, so the easiest way in may be lower. It lay 3.5 Å from the slab, and at -0.33 eV against the free molecule in rev-vdW-DF2. So no clear barrier over the gas was seen, but the potential may hide one further in. The layer moved by up to 0.3 Å in that relaxation, so a point further in may lie higher.", "rates": {"about": "By transition-state theory, at kT/h over the highest in free energy of the top and the two sides, with no tunnelling, diffusion or count of equivalent paths. Where two fragments meet, a constant is per site, and is to be multiplied by both coverages. The adsorbate's atoms vibrate harmonically on a rigid slab, with imaginary modes and those under 50 cm⁻¹ raised to that, which understates the entropy of what is loosely bound. They leave out the layer's own vibrations and the entropy of its arrangements.", "°C": [200, 300, 400], "forward": {"rev-vdW-DF2_zero_point_change_to_the_top_eV": -0.06, "rev-vdW-DF2_prefactor_over_the_top_at_300_°C_per_s": "8.8e+12", "log10_rate_constant_per_s": {"rev-vdW-DF2": [9.9, 10.5, 10.9], "r²SCAN+rVV10": [9.4, 10.1, 10.6], "optB88-vdW": [9.9, 10.4, 10.9], "RPBE": [9.8, 10.4, 10.8], "range": [0.5, 0.4, 0.3], "range_without_RPBE": [0.5, 0.4, 0.3]}}, "backward": {"rev-vdW-DF2_zero_point_change_to_the_top_eV": -0.03, "rev-vdW-DF2_prefactor_over_the_top_at_300_°C_per_s": "7.9e+12", "log10_rate_constant_per_s": {"rev-vdW-DF2": [7.4, 8.4, 9.1], "r²SCAN+rVV10": [6.4, 7.6, 8.4], "optB88-vdW": [7.7, 8.7, 9.4], "RPBE": [8.5, 9.3, 9.8], "range": [2.1, 1.7, 1.4], "range_without_RPBE": [1.3, 1.1, 1.0]}}, "from_the_gas": {"about": "Of an ideal gas that is trapped at every collision, and then either leaves or takes this step, on 15 sites a nm². It assumes a free way to where the path begins, which may be a ready hole in the layer, so the real chance may be orders of magnitude lower.", "collisions_per_site_and_s_at_10_Pa": [8000.0, 7300.0, 6700.0], "log10_chance_per_collision_if_the_way_in_is_free": {"rev-vdW-DF2": [0.0, 0.0, 0.0], "r²SCAN+rVV10": [0.0, 0.0, 0.0], "optB88-vdW": [0.0, 0.0, 0.0], "RPBE": [-6.7, -6.2, -5.7], "range": [6.7, 6.2, 5.7], "range_without_RPBE": [0.0, 0.0, 0.0]}}}, "in_rev-vdW-DF2": {"apart": {"SiH2Cl2*": "Si to 2 Ni; H to 1 Ni (×2)", "SiHCl2*": "Si to 2 Ni; H to 1 Ni", "H*": "H to 2 Ni"}, "along_the_path": {"before": {"eV_against_the_top_on_the_structures_mesh": -0.09, "parting_Si2–H3_Å": 1.75, "bonded": "Si to 2 Ni; H to 1 Ni (×2)"}, "top": {"eV_against_the_top_on_the_structures_mesh": 0.0, "parting_Si2–H3_Å": 2.39, "bonded": "Si to 2 Ni; H to 1 Ni (×2)"}, "after": {"eV_against_the_top_on_the_structures_mesh": -0.02, "parting_Si2–H3_Å": 2.74, "bonded": "Si to 2 Ni; H to 1 Ni and 1 Si; H to 1 Ni"}}, "at_the_top": {"bonds_to_the_slab_Å": {"Si2–Ni(s)": [2.21, 2.4], "H3–Ni(s)": [1.51], "H4–Ni(s)": [1.63]}, "own_bonds_Å": {"Cl1–Si2": 2.06, "Si2–H4": 1.66, "Si2–Cl5": 2.05}, "bader_charge_e": 0.01, "bader_charges_e": {"Cl1": -0.71, "Si2": 2.06, "H3": -0.15, "H4": -0.48, "Cl5": -0.71}, "work_function_eV": {"the_layer_alone": 5.86, "with_it": 5.8}, "wavenumbers_cm-1": "351i 39 69 99 112 138 234 278 396 524 538 567 1173 1481 1830", "to_the_nearest_spectators_Å": ["H4–Cl(l) 2.79", "Cl5–Cl(l) 3.16", "Cl1–Cl(l) 3.20"], "structure_Å": "Cl1 0.00 0.00 3.06; Si2 -0.72 1.38 1.70; H3 -2.42 -0.14 0.99; H4 0.61 2.24 1.21; Cl5 -1.61 2.74 2.95; Ni(s) 0.13 2.30 -0.35; Ni(s) -1.65 0.54 -0.11; Cl(l) 2.16 4.56 1.41; Cl(l) -3.43 4.79 1.37; Cl(l) 2.60 -0.83 1.39"}}, "doubts": ["Some of these results are doubtful; see the notes after them."], "notes_on_the_results": {"doubts": ["On PET-MAD 42 of 112 starts of SiH2Cl2* on the clean face broke up, so it may split as it lands. Its state is only the lowest that stayed whole."]}, "run_times": ["a search for a fragment's layers with the learned potential PET-MAD (86 atoms): 2,637 s on 16 vCPUs (AMD EPYC).", "anneals by molecular dynamics, and relaxations with a learned potential, and not DFT (78 atoms): 63 s on one shared H100.", "relaxations with a learned potential, and not DFT (78 atoms): 1 s on one shared H100.", "rev-vdW-DF2 relaxation of a slab in our DFT code, 5 runs (78 atoms): 54 to 252 s each on 16 vCPUs (AMD EPYC, Intel Xeon).", "rev-vdW-DF2 single point on a slab in our DFT code, with a search for lower electronic states, 3 runs (78 to 83 atoms): 32 to 285 s each on 16 vCPUs (AMD EPYC, Intel Xeon).", "a search for a fragment's poses with the learned potential PET-MAD (77 atoms): 898 s on 16 vCPUs (AMD EPYC).", "a search for a step's saddles with the learned potential PET-MAD, 2 runs (77 to 83 atoms): 380 to 1,291 s each on 16 vCPUs (AMD EPYC, Intel Xeon).", "a search for a fragment's poses among spectators with the learned potential PET-MAD (83 atoms): 749 s on 16 vCPUs (Intel Xeon).", "rev-vdW-DF2 search for a saddle and its ends in our DFT code, with the learned potential PET-MAD choosing the steps (83 atoms): 1,155 s on 16 vCPUs (Intel Xeon).", "r²SCAN+rVV10 single point on a slab in our DFT code, with a search for lower electronic states, 2 runs (78 to 83 atoms): 183 to 312 s each on 16 vCPUs (AMD EPYC, Intel Xeon).", "optB88-vdW single point on a slab in our DFT code, with a search for lower electronic states, 2 runs (78 to 83 atoms): 41 to 63 s each on 16 vCPUs (AMD EPYC, Intel Xeon).", "RPBE single point on a slab in our DFT code, with a search for lower electronic states, 2 runs (78 to 83 atoms): 54 to 74 s each on 16 vCPUs (AMD EPYC, Intel Xeon).", "rev-vdW-DF2 force constants of an adsorbate by finite differences in our DFT code (83 atoms): 499 s on 16 vCPUs (Intel Xeon)."]}